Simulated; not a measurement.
{"formula": "Sr2(NO3)(OH)3", "space_group": "P-62m", "property": "point defect", "of": {"defect": "Na on Sr's site"}, "method": {"name": "r²SCAN supercell at one k-point, searched from several starting structures in PBEsol, corrected for its size, and set against HSE06's band edges", "program": "VASP 6.6.1, with our DFT code for the band edges and the permittivity, and pydefect 0.10.1 for the correction", "known_error": "Twenty-four acceptors' levels were 0.26 eV from measured ones on average, and mostly too deep; formation energies were 0.5 eV off for Schottky and Frenkel pairs, nearly all in halides, and a like calculation of neutral oxygen vacancies was 0.8 eV off."}, "notes": ["Charges from +1 to −1 were calculated, in a supercell of 72 atoms whose images lie 9.7 Å apart. There, at one mean-value k-point, away from Γ, VASP relaxed ten defect structures with PBEsol, and then, with r²SCAN, the best at each charge that the defect held. A relaxation stops, often at its first step in the second functional, once it is predicted to gain under 4 meV more in the first or 8 meV in the second, and that gain is counted. One that runs out of steps may have up to 50 meV left. The size correction (after Kumagai and Oba) uses a static permittivity of 7.8 to 8.8 by axis.", "Only the nearest neighbours are listed, so longer bonds may be left out.", "The remaining notes are on the crystal's structure and ground state.", "The gap in r²SCAN is typically 20 to 30% too narrow, by our tests."], "caution": "Some of these results are doubtful; see the notes after them.", "structure": {"cell": {"a": 6.596, "c": 3.555}, "sites": [["Sr", "2c", "1/3", "2/3", 0], ["N", "1a", 0, 0, 0], ["H", "3g", 0.3082, 0, 0.5], ["O", "3f", 0.8102, 0, 0], ["O", "3g", 0.4543, 0, 0.5]], "relaxed_in": "r²SCAN", "starting_structure": "a measured one from the Crystallography Open Database"}, "values": {"stable_charges": null, "transition_levels": null, "formation_energy_with_fermi_level_at_valence_band_top_eV": null, "formation_energy_with_fermi_level_in_mid_gap_eV": null}, "ground_state": {"method": "r²SCAN", "program": "our DFT code", "energy_above_hull_meV_per_atom": 0, "magnetic_order": "none"}, "notes_on_the_results": {"notes": ["The band edges are HSE06's, by our DFT code, 4.7 eV apart. Aligned by the mean electrostatic potential, HSE06's valence-band top lies 0.85 eV below r²SCAN's, and its conduction-band bottom 0.59 eV above r²SCAN's, whose gap is 3.30 eV with the supercell's settings. Unless it is said below, a deep level stays put while those edges move, so its depth changes by that edge's shift.", "The defect's levels aren't settled, since at a charge of −1 a run didn't finish or didn't settle.", "The study goes on without counting those runs of the defect, so none of the numbers below is settled. As the Fermi level rises through the gap, the defect's charge goes from 0 to −1. (0/−1) lies 1.80 eV above the valence-band top and 2.95 eV below the conduction-band bottom: its hole traps itself on a single O (one with 1 H, 1 Na and 3 Sr neighbours). That comes from the closed shell's own orbital, counted from the band edge, which avoids the self-interaction that spreads such a carrier. This level moves with that edge, so HSE06's shift is no part of its depth.", "At a charge of −1, it has 9 O at 2.62 to 2.85 Å and 6 H at 2.64 to 2.70 Å, where Sr had 9 O at 2.62 to 2.80 Å and 6 H at 2.90 Å. At a charge of 0 the defect has the trapped hole. 89% of its orbital is on one O. The O's bond to H, of 0.97 Å, lengthens by 0.02 Å, its 3 bonds to Sr, of 2.58 Å, lengthen by between 0.14 and 0.23 Å, and its bond to Na, of 2.66 Å, lengthens by 0.36 Å. The O moves 0.20 Å relative to those neighbours.", "Formation energy, not settled: 1.37 eV with the Fermi level in mid-gap (1.94 eV at the valence-band top and −1.01 eV at the conduction-band bottom), with chemical potentials, counted from the elements at 0 K, of −2.16 eV for Na and −5.34 eV for Sr, in equilibrium with N₂ gas at 1000 K and 1 bar, solid Sr(OH)₂ from the Materials Project, solid SrO from the Materials Project and solid NaNO₃ from the Materials Project. By these energies the crystal can't form from H₂, N₂ and O₂ at 1000 K and 1 bar (−0.71 eV for H, −1.03 eV for N and −1.10 eV for O), so the growth that needs the least of those gases is taken, whether or not it is the best. Where the energy is below zero, the defect would form until it had moved the Fermi level.", "At a charge of 0 the defect can capture an electron from the conduction-band bottom, which frees 2.95 eV. Its luminescence isn't settled, since its levels aren't, so these numbers are only for information. The atoms then move, by 3.9 amu^½ Å in mass-weighted distance, and give 1.28 eV to phonons, so the emission peaks at 1.66 eV. Of that relaxation, 0.48 eV is the correction for the cell's size, mostly for the ions' polarisation beyond it. The motion and its forces are only those within the cell. By the forces that set off that motion, the phonons' mean energy is 77 meV, and so the Huang–Rhys factor is 17. That makes the band 0.74 eV wide at half its height in the cold, and 0.78 eV at 300 K. The two states' parabolas cross 0.54 eV up, which is the classical barrier to capture without light. Any error in HSE06's gap passes into these energies.", "At a charge of −1 at least one starting structure didn't settle, or rearranged the whole cell, and is left out."]}, "run_times": {"this_property": ["Our DFT code, r²SCAN single point (12 atoms, 112 k-points): 6 s on 4 vCPUs (AMD EPYC).", "Our DFT code, HSE06 single point with band energies (12 atoms, 54 k-points, bands at 2 k-points): 23 s on 16 vCPUs (AMD EPYC).", "Our DFT code, r²SCAN single point with band energies (12 atoms, 200 k-points, bands at 4 k-points): 7 s on 4 vCPUs (AMD EPYC).", "Our DFT code, r²SCAN DFPT Γ-point phonons, permittivity and Born charges with their ground state (12 atoms, 112 k-points, further k-points of its own for the field's response): 17 s on 16 vCPUs (AMD EPYC).", "pydefect, finite-size charge corrections, 16 runs: 2 to 5 s each on 4 vCPUs, summing to 51 s.", "Its runs, timed or not, include those on the perfect crystal, and any on an element, but not those behind its hull of competing phases."]}}